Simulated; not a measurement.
{"formula": "Ba2Bi2CuZnF14", "space_group": "C2/c", "property": "Bader charges", "method": {"name": "r²SCAN+U (U = 3 eV on Cu), with Bader's analysis of the density", "program": "our DFT code", "known_error": "In our tests on over 100 crystals, our DFT code's and VASP's mean charges of an element differed by 0.01 e in the median, and by about 0.3 e at most, in perchlorates, where our DFT code's match a calculation with all the electrons."}, "notes": ["A Bader charge is not an oxidation state: in a salt it's usually smaller, and in an alloy it also counts how the atoms share the space.", "Our own script averages the atoms' charges, and gives any maximum of the density on a bond between two like atoms of a non-metal or metalloid to those atoms.", "The values leave out spin–orbit coupling.", "The remaining notes are on the crystal's structure and ground state.", "In our tests on five chlorides and bromides, the gap in r²SCAN with a U was up to 1.5 eV too narrow. We have tested no fluoride, whose gap may be several eV too narrow.", "r²SCAN+U can choose the wrong magnetic order, or give one to a crystal that really has none.", "Where Cu is beyond divalent, the gap and the moments can be false: r²SCAN with a U gave both to LaCuO₃, whose films are paramagnetic metals (Wang et al., arXiv:2504.07369, 2025)."], "caution": "The crystal's structure or ground state is in some doubt; see the notes after the results.", "structure": {"cell": {"a": 14.366, "b": 5.13, "c": 16.524, "beta": 88.41}, "sites": [["Ba", "8f", 0.1832, 0.4205, 0.1324], ["Bi", "8f", 0.1058, 0.4578, 0.3801], ["Cu", "4a", 0, 0, 0], ["Zn", "4e", 0, 0.9469, 0.25], ["F", "8f", 0.0202, 0.3309, 0.6725], ["F", "8f", 0.0319, 0.146, 0.1021], ["F", "8f", 0.0729, 0.3147, 0.5168], ["F", "8f", 0.1036, 0.177, 0.2636], ["F", "8f", 0.1381, 0.1691, 0.9399], ["F", "8f", 0.1776, 0.3294, 0.7801], ["F", "8f", 0.2447, 0.1045, 0.5969]], "relaxed_in": "r²SCAN+U (U = 3 eV on Cu)", "starting_structure": "a calculated one from the Materials Project"}, "values": {"mean_charges_e": {"Ba": 1.76, "Bi": 2.24, "Cu": 1.42, "Zn": 1.5, "F": -0.78}, "mean_basin_volumes_Å3": {"Ba": 24.4, "Bi": 16.4, "Cu": 9.2, "Zn": 9.7, "F": 14.6}}, "ground_state": {"method": "r²SCAN+U", "program": "our DFT code", "energy_above_hull_meV_per_atom": 51, "magnetic_order": "ferromagnetic", "kind_of_order_is_decided_in_this_method": false}, "notes_on_the_results": {"notes": ["The remaining notes are on the crystal's structure and ground state.", "The magnetic order is undecided, since the lowest states are too close to rank with confidence."]}, "run_times": {"this_property": ["Our DFT code, r²SCAN+U single point with Bader charges (40 atoms, 80 k-points, spin-polarised): 2.4 min on 16 vCPUs (AMD EPYC)."]}}